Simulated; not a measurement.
{"formula": "ScMg3Au2", "space_group": "Pmc2_1", "property": "surface energy and work function", "of": {"face": "(0 1 0)", "termination": "Mg, with Au at 0.44 Å beneath it as cut"}, "method": {"name": "r²SCAN on a slab", "program": "dft", "known_error": "In our r²SCAN tests, work functions were 0.2 eV too low on average and up to 0.7 (37 faces of 16 crystals), and five elements' mean surface energies within 21% of measurement; compounds' are untested."}, "notes": ["The surface stress is rough: in our test on one face of a metal, it went from 0.8 to 1.9 N/m with the mesh and the thickness.", "The cut breaks 28.1 Mg–Mg (3.23 to 3.52 Å) and 21.1 Mg–Au (2.71 to 3.12 Å) bonds per nm², for the two new faces together.", "The slab is bare and stoichiometric. A learned potential (PET-OMat) chose its cut and starting positions, from which r²SCAN relaxed it. A reconstruction may have been missed, and no other thickness was tried.", "The values leave out spin–orbit coupling."], "values": {"surface_energy_J_per_m2": 0.98, "work_function_eV": 3.64, "tensile_surface_stress_averaged_over_directions_N_per_m": -0.7, "outer_atoms_move_out_from_slab_middle_A": {"Mg": -0.27}}, "structure": {"cell": {"a": 4.343, "b": 8.328, "c": 6.561}, "sites": [["Sc", "2a", 0, 0.0701, 0], ["Mg", "2a", 0, 0.3117, 0.3805], ["Mg", "2b", 0.5, 0.1985, 0.6796], ["Mg", "2b", 0.5, 0.4238, 0.0682], ["Au", "2a", 0, 0.3715, 0.7896], ["Au", "2b", 0.5, 0.1171, 0.277]], "relaxed_in": "r²SCAN", "starting_structure": "a calculated one from the Alexandria database", "slab": {"atoms": 24, "thickness_A": 16.7, "surface_cell": {"a": 4.34, "b": 6.56, "gamma": 90.0}}}, "ground_state": {"method": "r²SCAN", "program": "dft", "energy_above_hull_meV_per_atom": 8, "magnetic_order": "none"}, "run_times": {"this_property": ["The learned potential PET-OMat, first guess at the structure, which DFT may not use (12 atoms): 15 s on 4 vCPUs (Intel Xeon).", "The learned potential PET-OMat, screening and relaxations of candidate slabs, 3 runs (at most 112 atoms): from 60 s (1 face) to 4.4 min (13 faces) on 16 vCPUs (AMD EPYC), summing to 6.5 min.", "r²SCAN relaxation in a fixed cell, 5 runs (cell with vacuum): from 34 s (24 atoms, 54 k-points, 4 steps) to 2.0 min (48 atoms, 18 k-points, 5 steps) on 16 vCPUs, summing to 5.3 min.", "r²SCAN single point, 7 runs: from 14 s (12 atoms, 936 k-points) to 96 s (48 atoms, 39 k-points, cell with vacuum) on 16 vCPUs, summing to 4.3 min.", "r²SCAN single point (48 atoms, 49 k-points, cell with vacuum): 5 s on one H100 GPU.", "r²SCAN single point, 2 runs: 84 s (12 atoms, 1,014 k-points) and 2.0 min (24 atoms, 78 k-points, cell with vacuum) on 4 vCPUs (Intel Xeon 6975P-C).", "Together these used 4.5 vCPU-hours and 5 s of an H100.", "These runs were for 5 cuts of its faces together."]}}